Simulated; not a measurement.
{"step": "Si2Cl6* → SiCl2SiCl3* + Cl*", "covered_by": "PF3*, 2 in the cell, or 1.9 a nm²", "face": "δ-Ni₂Si(100)", "about": "Part of a network of reactions for the thermal atomic layer deposition of Ni2Si on itself. The slab was cut from the crystal at rev-vdW-DF2's lattice (a = 5.016, b = 3.715, c = 7.040 Å), and is 6.9 Å thick, with its lowest 44% of atoms held and Ni outermost. In rev-vdW-DF2 it had the lowest surface energy, by only 1 to 3%, of 57 endings of 9 low-index faces that aren't polar, each in its smallest cell, at chemical potentials midway between those of the film's equilibria with its two neighbouring solids. In rev-vdW-DF2's tests of this slab with Cl, CO and an adatom, a finer k-mesh than the energies' moved an energy of adsorption by up to 0.007 eV (0.5%), a wider cell (where the site was the same) by 0.009 eV (0.7%), and more held layers by 0.07 eV (5.0%), where the percentages are of those energies' mean size. The film is taken to be this form of the crystal, though it may grow in another, or be amorphous.", "method": "Plane-wave PAW DFT in our DFT code. rev-vdW-DF2 made the structures and vibrations, from starts that learned potentials proposed, and r²SCAN+rVV10, optB88-vdW and RPBE are single points on those structures. optB88-vdW is close kin to rev-vdW-DF2, so their agreement shows little. RPBE has no dispersion, so it binds large fragments too weakly, to the slab and to each other. A star marks what is adsorbed. Energies are electronic, with no zero-point energy unless they say so. PET-MAD ran with D3 dispersion. The slab is Ni48Si24, with its lowest 32 atoms held, in a cell of 1.05 nm² by 25 Å, with a dipole correction. Its k-mesh is 2×2 shifted for structures and 3×3 for energies, which are extrapolated from a Gaussian smearing of 0.2 eV. Each energy had a search for lower electronic states. rev-vdW-DF2's also tested for a magnet, and the other methods have spin only where it found one. In a bond or a structure the slab's atoms are marked (s) and the layer's (l), and z is from the slab's highest atom under the layer alone. Atoms count as bonded within 1.22 times the sum of their covalent radii plus 0.1 Å, and hollows of different stacking aren't told apart. Wavenumbers are with the slab held still, so by the reduced mass the stretch of a bond to one of its atoms is too low, by up to about half where that atom is much the lighter. The layer is held still too, so the stretch of a heavy atom's bond to one of its light atoms can be several times too low. The layer's copies are spectators, and whatever the equation names is added to them. Every structure has that same count, which stay whole on the slab but are arranged anew, and its energy is taken against the layer alone, as its own search arranged it, which needn't be the lowest way. What is added can squeeze the spectators into the rest of a small cell, which can cost more than on a wide face at this coverage. Only a metal atom that is added, bare or in a complex, may bond to spectators, and not if one of its ligands is their like. Any other bond to one counts as another species, and so as another step. Whether such a layer would form, or last at a process's temperature, isn't tested here. Each reactant and product is at its lowest found, in a cell of its own with the whole layer. But Si2Cl6* was sought by landing the free molecule, so a lower form may lie behind a barrier. A path may pass through such a form, and the values still count from the given one.", "the_layer_alone_in_rev-vdW-DF2": {"copies_by_their_bonds": {"P to 1 Ni": 2}}, "search": "The learned potential PET-MAD began 18 scans and 40 guesses with the bonds half made, tried tops in 80 further arrangements of the spectators, and refined the lowest. DFT tried 2 of its lowest paths, and a lower one may exist. Moves between sites, of the spectators too, are taken to be faster than the step.", "known_errors": ["Against 15 barriers of small molecules on Ru, Rh, Ir and NiAl, derived from measurements (three are those of functionals that match molecular beams, one of them RPBE), the mean absolute error was 0.41 eV (46% of the mean size) in rev-vdW-DF2, 0.50 (55%) in r²SCAN+rVV10, 0.35 (39%) in optB88-vdW and 0.16 (18%) in RPBE. On average rev-vdW-DF2 put the 7 from the gas 0.56 eV (77%) too low, the 5 splittings on the surface 0.29 eV (31%) too low and the 3 recombinations 0.28 eV (22%) too high. In rev-vdW-DF2, 29 differences between them of over 0.2 eV (0.87 on average) were 58% off, and 86% had the right sign. So rev-vdW-DF2 missed our pass mark (0.2 eV and 25%, with differences under 50% off and 85% right in sign). RPBE met it. Trends between faces are barely tested. No measured case had a halogen, a precursor or a large ligand, or was on Mo or a silicide.", "That check is of clean faces. Among spectators only two values were checked, water's binding among O on Ru and CO's barrier to burning among O on Rh (with 0.44 of a layer, against the measured 0.5), and the mean absolute error was 0.18 eV (20% of the mean size) in rev-vdW-DF2, 0.33 (37%) in r²SCAN+rVV10, 0.18 (21%) in optB88-vdW and 0.27 (30%) in RPBE. These are too few for a pass.", "A lower arrangement may exist. A fragment that is no step's reactant has seldom had such a start.", "Of 161 random states and tops on covered faces, a search twice as long from another seed found one lower by over 0.1 eV for 29 (18%), by 1.12 eV at most, and only a higher one for 25. It found one for 1 of the 2 that had none.", "In 14 random cases with no spin in the narrower cells, VASP's r²SCAN+rVV10 gave the saddles' heights over their two ends within 0.008 eV of this program's on average (1.0% of their mean size), and 0.04 eV at worst."], "outcome": "The top is a saddle that was converged on DFT's forces, with a negative curvature along its mode. DFT relaxations from its two sides gave the structures before and after it. Those could stop at 0.05 eV/Å, so either may be a shelf and no true minimum.", "top_above_the_reactants_eV": {"covered": {"rev-vdW-DF2": 0.35, "r²SCAN+rVV10": 0.38, "optB88-vdW": 0.4, "RPBE": 0.58, "range": "0.23 eV, 54% of their mean size (0.05 eV without RPBE)"}, "clean": {"rev-vdW-DF2": 0.27, "r²SCAN+rVV10": 0.32, "optB88-vdW": 0.31, "RPBE": 0.45}}, "top_above_the_free_molecule_eV": {"covered": {"rev-vdW-DF2": -0.8, "r²SCAN+rVV10": -1.08, "optB88-vdW": -0.92, "RPBE": 1.42, "range": "2.50 eV, 237% of their mean size (0.28 eV without RPBE)", "signs": "differ, but only by RPBE's"}, "clean": {"rev-vdW-DF2": -0.83, "r²SCAN+rVV10": -1.02, "optB88-vdW": -0.88, "RPBE": 0.71}}, "rise_of_the_top_from_the_clean_face_eV": {"rev-vdW-DF2": 0.03, "r²SCAN+rVV10": -0.05, "optB88-vdW": -0.03, "RPBE": 0.71, "range": "0.76 eV, 371% of their mean size (0.08 eV without RPBE)", "signs": "differ, but only by RPBE's"}, "rates": {"about": "By transition-state theory, at kT/h over the highest in free energy of the top and the two sides, with no tunnelling, diffusion or count of equivalent paths. Where two fragments meet, a constant is per site, and is to be multiplied by both coverages. The adsorbate's atoms vibrate harmonically on a rigid slab, with imaginary modes and those under 50 cm⁻¹ raised to that, which understates the entropy of what is loosely bound. They leave out the layer's own vibrations and the entropy of its arrangements. The products apart have no energy here, so no rise to them is counted.", "°C": [200, 300, 400], "forward": {"rev-vdW-DF2_zero_point_change_to_the_top_eV": -0.01, "rev-vdW-DF2_prefactor_over_the_top_at_300_°C_per_s": "1.2e+12", "log10_rate_constant_per_s": {"rev-vdW-DF2": [8.4, 9.1, 9.5], "r²SCAN+rVV10": [8.2, 8.9, 9.4], "optB88-vdW": [7.9, 8.7, 9.2], "RPBE": [6.0, 7.1, 7.8], "range": [2.4, 2.0, 1.7], "range_without_RPBE": [0.5, 0.4, 0.3]}}, "from_the_gas": {"about": "Of an ideal gas that is trapped at every collision, and then either leaves or takes this step, on 15 sites a nm². It assumes a free way to where the path begins, which may be a ready hole in the layer, so the real chance may be orders of magnitude lower.", "collisions_per_site_and_s_at_10_Pa": [4900.0, 4500.0, 4100.0], "log10_chance_per_collision_if_the_way_in_is_free": {"rev-vdW-DF2": [0.0, -0.1, -0.4], "r²SCAN+rVV10": [0.0, 0.0, 0.0], "optB88-vdW": [0.0, 0.0, -0.1], "RPBE": [-21.7, -18.8, -16.8], "range": [21.7, 18.8, 16.8], "range_without_RPBE": [0.0, 0.1, 0.4]}}}, "in_rev-vdW-DF2": {"apart": {"Si2Cl6*": "Cl to 1 Ni (×3)"}, "along_the_path": {"before": {"eV_against_the_top_on_the_structures_mesh": -0.35, "parting_Cl1–Si2_Å": 2.1, "bonded": "Cl to 1 Ni (×3)"}, "top": {"eV_against_the_top_on_the_structures_mesh": 0.0, "parting_Cl1–Si2_Å": 2.12, "bonded": "Cl to 1 Ni (×4); Si to 1 Ni"}, "after": {"eV_against_the_top_on_the_structures_mesh": -1.07, "parting_Cl1–Si2_Å": 3.28, "bonded": "Cl to 1 Ni and 1 Si; Si to 2 Ni; Cl to 1 Ni (×3)"}}, "at_the_top": {"bonds_to_the_slab_Å": {"Cl1–Ni(s)": [2.29], "Si2–Ni(s)": [2.82], "Cl3–Ni(s)": [2.36], "Cl6–Ni(s)": [2.27], "Cl8–Ni(s)": [2.62]}, "own_bonds_Å": {"Cl1–Si2": 2.12, "Si2–Cl3": 2.11, "Si2–Cl4": 2.08, "Si2–Si5": 2.35, "Si5–Cl6": 2.08, "Si5–Cl7": 2.04, "Si5–Cl8": 2.07}, "bader_charge_e": -0.06, "bader_charges_e": {"Cl1": -0.67, "Si2": 2.0, "Cl3": -0.66, "Cl4": -0.7, "Si5": 2.04, "Cl6": -0.68, "Cl7": -0.7, "Cl8": -0.7}, "work_function_eV": {"the_layer_alone": 5.33, "with_it": 4.87}, "wavenumbers_cm-1": "103i 35 48 61 66 82 96 99 121 127 137 155 170 181 213 218 225 297 383 471 504 518 540 569", "to_the_nearest_spectators_Å": ["Cl6–F(l) 2.83", "Si2–F(l) 3.00"], "structure_Å": "Cl1 0.00 0.00 2.23; Si2 1.80 1.06 2.61; Cl3 2.63 2.86 1.91; Cl4 1.40 1.65 4.57; Si5 3.56 -0.46 2.95; Cl6 2.92 -2.29 2.18; Cl7 3.97 -0.78 4.92; Cl8 5.34 0.11 2.06; Ni(s) 0.66 0.50 0.10; Ni(s) 2.39 2.37 -0.38; Ni(s) 3.27 -2.07 -0.05; Ni(s) 5.08 -0.18 -0.53; F(l) 4.30 -4.71 2.66; F(l) -0.26 3.24 2.55"}}, "notes": ["On the clean face, the saddle's mode hardly changes the reacting Cl–Si distance, so it's mainly another motion, such as a turn, a slide or an approach to the slab.", "In RPBE the reactant lies above the free molecule at this structure, so barriers and rates from that state mean little there."], "doubts": ["The barrier to getting through the layer from the gas has no estimate here, and may be what limits this step."], "run_times": ["a search for a fragment's layers with the learned potential PET-MAD (120 atoms): 4,139 s on 16 vCPUs (AMD EPYC).", "anneals by molecular dynamics, and relaxations with a learned potential, and not DFT (80 atoms): 121 s on one shared H100.", "relaxations with a learned potential, and not DFT (80 atoms): 2 s on one shared H100.", "rev-vdW-DF2 relaxation of a slab in our DFT code, 5 runs (80 atoms): 79 to 197 s each on 16 vCPUs (AMD EPYC).", "rev-vdW-DF2 single point on a slab in our DFT code, with a search for lower electronic states, 4 runs (80 to 88 atoms): 28 to 477 s each on 16 vCPUs (AMD EPYC, Intel Xeon).", "a search for a fragment's poses with the learned potential PET-MAD (80 atoms): 563 s on 16 vCPUs (AMD EPYC).", "a search for a step's saddles with the learned potential PET-MAD, 2 runs (80 to 88 atoms): 1,544 to 2,760 s each on 16 vCPUs (AMD EPYC, Intel Xeon).", "a search for a fragment's poses among spectators with the learned potential PET-MAD (88 atoms): 377 s on 16 vCPUs (AMD EPYC).", "rev-vdW-DF2 search for a saddle and its ends in our DFT code, with the learned potential PET-MAD choosing the steps (88 atoms): 1,416 s on 16 vCPUs (AMD EPYC).", "r²SCAN+rVV10 single point on a slab in our DFT code, with a search for lower electronic states, 2 runs (80 to 88 atoms): 177 to 338 s each on 16 vCPUs (AMD EPYC, Intel Xeon).", "optB88-vdW single point on a slab in our DFT code, with a search for lower electronic states, 2 runs (80 to 88 atoms): 78 to 88 s each on 16 vCPUs (Intel Xeon).", "RPBE single point on a slab in our DFT code, with a search for lower electronic states, 2 runs (80 to 88 atoms): 109 to 136 s each on 16 vCPUs (Intel Xeon).", "rev-vdW-DF2 force constants of an adsorbate by finite differences in our DFT code, 2 runs (88 atoms): 303 to 345 s each on 16 vCPUs (AMD EPYC)."]}